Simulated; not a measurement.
{"formula": "K3NaHg2F9", "space_group": "P-3m1", "property": "magnetocrystalline anisotropy and orbital moments", "method": {"name": "r²SCAN with spin–orbit coupling, by second variation with a local stand-in for r²SCAN's exchange–correlation kernel in the spins' response", "program": "dft", "known_error": "On 20 ferromagnetic metals in our tests, given their measured structures and orders, it had the measured easy direction for 15 and the anisotropy constant within a factor of two for 10, but another order can reverse its sign."}, "notes": ["These values belong to the calculated collinear order, which may well not be the real one, and another order would have others.", "The finest k-mesh has 1,152 points, with 143 empty bands and a smearing of 0.1 eV.", "An element's sites are numbered as they come in the structure.", "The remaining notes are on the crystal's structure and ground state.", "Without a U, r²SCAN can turn an insulating oxide or halide with moments into a metal.", "r²SCAN can give a metal moments that are too large, or that the real one lacks, and can choose the wrong order."], "caution": "The crystal's structure or ground state is in some doubt; see the notes after the results.", "structure": {"cell": {"a": 6.181, "c": 7.667}, "sites": [["K", "1a", 0, 0, 0], ["K", "2d", "1/3", "2/3", 0.3637], ["Na", "1b", 0, 0, 0.5], ["Hg", "2d", "1/3", "2/3", 0.8274], ["F", "3e", 0.5, 0, 0], ["F", "6i", 0.1661, 0.8339, 0.6669]], "relaxed_in": "r²SCAN", "starting_structure": "a calculated one from the Alexandria database"}, "values": {"anisotropy_constant_MJ_per_m3": null}, "ground_state": {"method": "r²SCAN", "program": "dft", "energy_above_hull_meV_per_atom": 28, "magnetic_order": "ferromagnetic", "kind_of_order_is_decided_in_this_method": false}, "notes_on_the_results": {"notes": ["None of the figures below is given as a value, since it is an oxide or a halide that comes out as a metal, which is often false and then spoils the anisotropy.", "Spin–orbit coupling is added to the collinear state by second variation. In r²SCAN the spin moments within atomic spheres are Hg 0.18, F1 0.10, F2 0.06 μB.", "The easy axis comes out as c. Spins at right angles to it, along a, cost 0.0044 meV per magnetic atom more, so K = 0.0056 MJ/m³, to within about 0.0018 from the k-points and their smearing.", "Orbital moments within atomic spheres, in second variation, with the spins along c and then along a, and positive where parallel to the atom's spin: Hg 0.074 and 0.075; F1 −0.006 and −0.007; F2 −0.004 and −0.004 μB.", "The remaining notes are on the crystal's structure and ground state.", "The magnetic order is undecided, since the lowest states are too close to rank with confidence.", "The Hg ions lie on a symmetry axis and, by a rough count from the net moment, may have their d level partly filled, and no run started from a Jahn–Teller distortion that alternates from ion to ion. So r²SCAN could have missed a gap that needs such a distortion, or an order of the orbitals or charges.", "The ground state's Fermi level lies about 0.2 eV below a gap of about 2.6 eV, with 1 hole between them for every 15 atoms."]}, "run_times": {"this_property": ["r²SCAN single point with force-theorem magnetic anisotropy, 2 runs (15 atoms, 144 k-points, spin-polarised): 46 s and 3.5 min (1,152-point k-mesh for the non-self-consistent bands) on 16 vCPUs (Intel Xeon).", "pymatgen, Ewald sums of magnetic dipoles: 1 s on 4 vCPUs (Intel Xeon).", "Together these used 68 vCPU-minutes."]}}